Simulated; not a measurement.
{"formula": "C10H12N4O3", "space_group": "P2_1", "property": "spin–orbit splittings at the band edges", "method": {"name": "r²SCAN with spin–orbit coupling", "program": "dft", "known_error": "In our tests on 11 semiconductors with no atom heavier than tellurium, r²SCAN's split-off energies were typically 5% under the measured ones (in Carrier and Wei, arXiv:cond-mat/0403409), while its gaps are usually too narrow, and its spin splittings have had only one test against measurement (Sakano et al., arXiv:1205.3005)."}, "notes": ["The bands, and so the gap, were made self-consistent with spin–orbit coupling, with no atom moved.", "Coordinates of k are in the reciprocal axes of the conventional cell.", "The remaining notes are on the crystal's structure and ground state.", "In a crystal of molecules, the gap in r²SCAN+rVV10 was typically 35 to 45% narrower than by G₀W₀ in our tests."], "values": {"r²SCAN_gap_without_the_coupling_eV": 3.22, "r²SCAN_gap_with_the_coupling_eV": 3.22, "valence_top_at": "zone-boundary point k = (0, 0, 0.5)", "conduction_bottom_at": "near k = (0.47, 0, −0.49)", "valence_spin_splitting_meV": 0, "valence_spin_splitting_coefficient_α_eV_Å": "under 0.05", "conduction_spin_splitting_meV": 0, "conduction_spin_splitting_coefficient_α_eV_Å": "under 0.05"}, "structure": {"cell": {"a": 4.86, "b": 12.73, "c": 8.036, "beta": 104.35}, "sites": [["C", "2a", 0.0291, 0, 0.3796], ["C", "2a", 0.044, 0.3957, 0.5489], ["C", "2a", 0.0946, 0.0691, 0.5403], ["C", "2a", 0.0955, 0.4106, 0.1265], ["C", "2a", 0.1525, 0.8956, 0.6327], ["C", "2a", 0.1672, 0.615, 0.4174], ["C", "2a", 0.2166, 0.2408, 0.1368], ["C", "2a", 0.2455, 0.3374, 0.0522], ["C", "2a", 0.4139, 0.3347, 0.9344], ["C", "2a", 0.4802, 0.1575, 0.9871], ["H", "2a", 0.0053, 0.329, 0.625], ["H", "2a", 0.0519, 0.4937, 0.1091], ["H", "2a", 0.1487, 0.5324, 0.7187], ["H", "2a", 0.2443, 0.1318, 0.5336], ["H", "2a", 0.241, 0.7018, 0.2261], ["H", "2a", 0.2661, 0.395, 0.5433], ["H", "2a", 0.2663, 0.669, 0.5222], ["H", "2a", 0.2937, 0.0448, 0.2431], ["H", "2a", 0.3369, 0.8442, 0.6451], ["H", "2a", 0.3215, 0.5528, 0.413], ["H", "2a", 0.4628, 0.4033, 0.8666], ["H", "2a", 0.4256, 0.586, 0.0472], ["O", "2a", 0.0798, 0.6672, 0.2579], ["O", "2a", 0.2416, 0.9984, 0.6755], ["O", "2a", 0.2709, 0.9838, 0.3145], ["N", "2a", -0.0018, 0.3556, 0.242], ["N", "2a", 0.0648, 0.2526, 0.2533], ["N", "2a", 0.3351, 0.15, 0.1045], ["N", "2a", 0.4722, 0.7447, 0.0975]], "relaxed_in": "r²SCAN+rVV10", "starting_structure": "a measured one from the Crystallography Open Database"}, "ground_state": {"method": "r²SCAN+rVV10", "program": "dft", "energy_above_hull_meV_per_atom": 265, "magnetic_order": "none"}, "notes_on_the_results": {"notes": ["Without the coupling, neither edge is a threefold level that lies clear of the other bands, so no split-off energy is given.", "Spins at the valence edge: the band's two branches lie within 1 meV of each other. Near the zone-boundary point k = (0, 0, 0.5) they have no splitting that is linear in k, or one with a coefficient under 0.05 eV Å.", "Spins at the conduction edge: the band's two branches lie within 1 meV of each other. Near the zone-boundary point k = (0.5, 0, −0.5) they have no splitting that is linear in k, or one with a coefficient under 0.05 eV Å.", "The remaining notes are on the crystal's structure and ground state.", "Its volume ends 7% smaller than in the measured structure from which it began. The calculation leaves out thermal and zero-point expansion."]}, "run_times": {"this_property": ["r²SCAN single point, 2 runs (58 atoms): 11 s (20 k-points) and 28 s (105 k-points) on 16 vCPUs (AMD EPYC).", "r²SCAN single point with band energies, 2 runs (58 atoms, 20 k-points): 20 s (bands at 34 k-points) and 30 s (bands at 68 k-points) on 16 vCPUs (AMD EPYC).", "r²SCAN+SOC single point with band energies (58 atoms, 20 k-points, with a search for the band edges over many further k-points): 97 s on 16 vCPUs (AMD EPYC).", "Together these used 50 vCPU-minutes."]}}